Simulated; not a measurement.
{"formula": "Pd5BiSb", "space_group": "P4/mmm", "property": "band gap", "method": {"name": "HSE06, without phonons or spin–orbit coupling", "program": "dft", "known_error": "In our tests HSE06 closed several narrow gaps, of up to 0.3 eV, and an optical one of 0.75 eV. A zero can also be false where the real crystal has a lower symmetry."}, "structure": {"cell": {"a": 4.16, "c": 7.331}, "sites": [["Pd", "1a", 0, 0, 0], ["Pd", "4i", 0, 0.5, 0.2789], ["Bi", "1c", 0.5, 0.5, 0], ["Sb", "1b", 0, 0, 0.5]], "relaxed_in": "r²SCAN", "starting_structure": "a calculated one from the Alexandria database"}, "values": {"band_gap_eV": 0.0, "band_gap_with_spin_orbit_eV": null}, "ground_state": {"method": "r²SCAN", "program": "dft", "energy_above_hull_meV_per_atom": 46, "band_gap_eV": 0.0, "band_gap_with_spin_orbit_eV": 0.0, "magnetic_order": "none"}, "notes_on_the_results": {"notes": ["HSE06 with spin–orbit coupling wasn't run, since so plain a metal would have no gap with it either."]}, "run_times": {"this_property": ["HSE06 single point with band energies (7 atoms, 128 k-points, bands at 3 k-points): 21 s on 16 vCPUs (AMD EPYC)."]}}